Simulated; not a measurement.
{"formula": "C4H6ClLiO6", "space_group": "P-1", "property": "lattice thermal conductivity", "of": {"temperature_K": 300}, "method": {"name": "the phonons' Boltzmann equation with three-phonon, four-phonon and isotope scattering, and wave-like tunnelling between branches, on forces from r²SCAN+rVV10", "program": "The DFT code, phono3py 4.13 and FourPhonon 1.3, with our own scripts for the force constants", "known_error": "In our tests near 300 K, some in PBEsol, crystals that were too anharmonic for this method or had imaginary modes came out at 0.3 to 4 times the measured value."}, "notes": ["An element's sites are numbered in the order in which the structure lists them.", "Wavevectors q are in the reciprocal axes of the conventional cell.", "The remaining notes are on the crystal's structure and ground state.", "The gap in r²SCAN+rVV10 is typically 20 to 30% too narrow, by our tests."], "caution": "Some of these results are doubtful; see the notes after them.", "values": {"conductivity_W_per_m_K": null}, "structure": {"cell": {"a": 4.95, "b": 7.868, "c": 9.58, "alpha": 88.69, "beta": 81.65, "gamma": 73.31}, "sites": [["Li", "2i", 0.0702, 0.1236, 0.4063], ["H", "2i", -0.0015, 0.2229, 0.0316], ["H", "2i", 0.0212, 0.4683, 0.8745], ["H", "2i", 0.1891, 0.3955, 0.6252], ["H", "2i", 0.3311, 0.0861, 0.9445], ["H", "2i", 0.3895, 0.3788, 0.8855], ["H", "2i", 0.4621, 0.209, 0.6644], ["C", "2i", 0.0572, 0.171, 0.706], ["C", "2i", 0.1394, 0.1927, 0.9319], ["C", "2i", 0.2039, 0.3504, 0.8544], ["C", "2i", 0.2441, 0.2903, 0.7007], ["O", "2i", 0.0108, 0.8781, 0.1643], ["O", "2i", 0.0303, 0.8844, 0.3926], ["O", "2i", 0.1848, 0.7171, 0.7022], ["O", "2i", 0.3371, 0.4606, 0.3497], ["O", "2i", 0.4485, 0.1468, 0.3584], ["O", "2i", 0.4919, 0.2879, 0.1383], ["Cl", "2i", 0.4806, 0.7026, 0.7151]], "relaxed_in": "r²SCAN+rVV10", "starting_structure": "a measured one from the Crystallography Open Database"}, "ground_state": {"method": "r²SCAN+rVV10", "program": "dft", "energy_above_hull_meV_per_atom": 595, "magnetic_order": "none"}, "notes_on_the_results": {"notes": ["The conductivity isn't settled, since the calculation gives its phonons a mean width of 37.5% of their frequencies, counting none as over 100%, which is too wide for the method, whose limit is 8%. That width may be the method's error, since the crystal has stiff bonds, with phonons up to 3177 cm⁻¹, and where such bonds swing, as in a molecular ion, this method can overstate four-phonon scattering. Without four-phonon scattering, whose calculated rates are unsure once they are so high, the mean width would be 4.4%. The fitted force constants give no imaginary phonon.", "Much of the heat would pass by tunnelling between modes, which this method overestimates in a crystal of weakly bound layers, chains or molecules. The solution itself came to 2.86 W/(m K), as a mean over directions. That and the figures below may be far off, and count as no values. In our tests, crystals that were too anharmonic mostly came out at 0.4 to 0.9 times their measured conductivities, but CuI at 4 times. The force constants were fitted to the forces in 142 randomly displaced supercells, with Born charges found by perturbation theory with r²SCAN.", "By direction, the solution came to 3.00 W/(m K) along a, 2.38 along b and 2.66 along c, and its principal values are 1.96, 2.67 and 3.96. The lowest lies 27° from b. The lowest isn't settled, since much of it is tunnelling between modes, which this method overestimates across weakly bound layers or chains. The middle principal value, 2.67, may be too high, since 97% of it is tunnelling between modes, which this method overestimates across weakly bound chains or molecules.", "The heat capacity is 1.84 MJ/(m³ K). In displacements as large as classical thermal motion's, the cubic forces are 13% of the harmonic ones. The strongest bonds set that figure, which says little of a loosely held atom. Over all the modes, most of which carry little heat, the phonons' widths are on average 37.5% of their frequencies, and would be 4.4% without four-phonon scattering. Four-phonon collisions make 49% of the scattering of those that carry the heat.", "Half of the heat is carried by phonons below 29 cm⁻¹, and nine tenths below 230, in a spectrum that reaches 3177 and whose widest gap runs from 1732 to 3041. Half is carried by free paths of over 2.1 nm, in modes that hold 0.46% of the heat capacity. Half is carried by phonons that are faster than 2.0 km/s, and half by those that live longer than 1.2 ps. These medians follow whichever modes still carry the heat, so more scattering can raise them.", "By frequency, in steps of 50 cm⁻¹ from zero, the shares of the heat are 73, 7, 6, 4, 1, 0, 0, 1 and 4%, with 5% above 450. By branch, counted from the lowest at each wavevector, the first 6 carry 28, 28, 15, 3, 1 and 1%, and the other 102 together 25%.", "These are the 8 modes with the largest shares of the heat on this mesh of 175 wavevectors, each with its number of equivalent wavevectors, its frequency, speed and lifetime, and their joint share: branch 2 at q = (0, 0, 1/5), ×2, 15 cm⁻¹, 2.6 km/s, 5.1 ps, 7.0%; branch 3 at q = (0, 0, 1/5), ×2, 28 cm⁻¹, 3.8 km/s, 2.4 ps, 6.8%; branch 1 at q = (0, 1/5, 0), ×2, 16 cm⁻¹, 2.0 km/s, 5.9 ps, 6.1%; branch 3 at q = (0, 1/5, 0), ×2, 32 cm⁻¹, 3.3 km/s, 1.9 ps, 5.4%; branch 2 at q = (0, 1/5, 0), ×2, 22 cm⁻¹, 2.4 km/s, 1.8 ps, 2.8%; branch 1 at q = (0, 1/5, 1/5), ×2, 22 cm⁻¹, 1.9 km/s, 3.3 ps, 2.7%; branch 1 at q = (1/7, 1/5, 1/5), ×2, 24 cm⁻¹, 2.2 km/s, 2.2 ps, 2.6%; branch 2 at q = (1/7, 0, 0), ×2, 22 cm⁻¹, 2.2 km/s, 1.8 ps, 2.6%. The modes nearest Γ also stand for the longer waves that the mesh misses, so their shares, and those of the lowest frequencies, depend on the mesh. The four-phonon rates are sampled at random, so the lifetime and share of a mode that is scattered mostly that way can be far off.", "It would be 9% higher without four-phonon scattering, the same with one isotope of each element, and the same by relaxation times, which treat every collision as resisting the flow. Tunnelling between modes gives 97% of it, or 2.8 W/(m K), which is left out of the shares of the heat above. In grains of 100 nm, whose walls scatter every phonon, it is 2.86 W/(m K), or 100% as much. That includes 2.8 W/(m K) of tunnelling, which was calculated again with the walls' scattering added to the modes' widths. Of the heat in those grains, tunnelling aside, half is carried below 31 cm⁻¹ and nine tenths below 242, and the lowest three branches carry 69%. Tunnelling isn't calculated again for the mean values without four-phonon scattering and with one isotope of each element, but is held at 2.8 W/(m K).", "By the fitted force constants, the lowest optical mode at Γ is 35 cm⁻¹, with 57% of its kinetic energy on O (16% on O5 and 12% on O4), 26% on Cl and 12% on C; and the lowest mode of the waves that double the cell, at q = (0, 0, 1/2), is 16 cm⁻¹, with 49% of its kinetic energy on O (12% on O6 and 12% on O1), 28% on C (10% on C2) and 16% on Cl. Under 40 cm⁻¹ the fit can be off by tens of cm⁻¹, and can hide a weak instability. A mode can be low because its atoms are heavy, so these shares needn't show which atom is held most loosely.", "At 300 K its phonons are strongly damped. Heat then also shifts their frequencies, which is left out, and can change the value by a third or more. The widths and the four-phonon share may be too high, and the conductivity too low, since the crystal has stiff bonds, with phonons up to 3177 cm⁻¹, and where such bonds swing, as in a molecular ion, this method can overstate four-phonon scattering. Hydrogen's zero-point motion is large, and its effect on the force constants is left out. In our test, r²SCAN gave LiH 1.5 times its measured conductivity, and NaH 3 times a pressed pellet's.", "In its harmonic spectrum, by frozen waves, a mode at Γ or on the zone's boundary is too soft, beside the calculation's noise, to be sure of its frequency or that it's real."]}, "run_times": {"this_property": ["Drawing of randomly displaced supercells: 11 s on 4 vCPUs (AMD EPYC).", "r²SCAN+rVV10 single point, 146 runs: from 4 s (108 atoms, 3 k-points) to 59 s (180 atoms, 2×2×2 k-mesh) on 16 vCPUs, summing to 41 min.", "r²SCAN DFPT permittivity and Born charges with their ground state (36 atoms, 30 k-points, further k-points of its own for the field's response): 13 s on 16 vCPUs (Intel Xeon).", "phono3py and FourPhonon, phonon Boltzmann transport with three-phonon scattering and randomly sampled four-phonon processes, after a fit of force constants to given forces (36 atoms, 175 three-phonon q-points): 41 min on 32 vCPUs (AMD EPYC).", "Together these used 33 vCPU-hours."]}}